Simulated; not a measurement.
{"formula": "BeCdGe2P4", "space_group": "I-4", "property": "point defect", "of": {"defect": "Li on Cd's site"}, "method": {"name": "HSE06 supercell at one k-point, with the atoms held where r²SCAN left them after a search in PBEsol, and corrected for its size", "program": "VASP 6.6.1, with our DFT code for the band gap and the permittivities, and pydefect 0.10.1 for the correction"}, "notes": ["Charges from +1 to −1 were calculated, in a supercell of 48 atoms whose images lie 10.1 Å apart. There, at one mean-value k-point, away from Γ, VASP relaxed eight defect structures with PBEsol, and then, with r²SCAN, the best at each charge that the defect held. A relaxation stops, often at its first step in the second functional, once it is predicted to gain under 4 meV more in the first or 8 meV in the second, and that gain is counted. One that runs out of steps may have up to 50 meV left. The size correction (after Kumagai and Oba) uses a static permittivity of 12.0 to 12.4 by axis.", "Only the nearest neighbours are listed, so longer bonds may be left out.", "A shallow level's depth isn't the hybrid's own, since the model takes its mass and permittivity from the study in r²SCAN.", "The remaining notes are on the crystal's structure and ground state.", "The gap in r²SCAN is typically 20 to 30% too narrow, by our tests."], "caution": "Some of these results are doubtful; see the notes after them.", "values": {"host_band_gap_eV": 1.72, "stable_charges": [0, -1], "transition_levels": [{"charges": "0/-1", "above_valence_band_eV": 0.04, "below_conduction_band_eV": 1.68, "kind": "shallow acceptor"}]}, "structure": {"cell": {"a": 5.444, "c": 10.735}, "sites": [["Be", "2a", 0, 0, 0], ["Cd", "2c", 0, 0.5, 0.25], ["Ge", "2b", 0, 0, 0.5], ["Ge", "2d", 0, 0.5, 0.75], ["P", "8g", 0.2247, 0.2538, 0.8854]], "relaxed_in": "r²SCAN", "starting_structure": "a calculated one from the Open Quantum Materials Database"}, "ground_state": {"method": "r²SCAN", "program": "our DFT code", "energy_above_hull_meV_per_atom": 44, "magnetic_order": "none"}, "notes_on_the_results": {"notes": ["VASP then ran HSE06 on two of the defect's structures and on the perfect cell, with the atoms held. Those are the states that were stable in r²SCAN or might become so, and the hybrid hasn't tested any other charge. The valence-band top is the perfect cell's highest level, moved by r²SCAN's step from its k-point to the true top, and the gap of 1.7 eV is HSE06's by our DFT code.", "As the Fermi level rises through the gap, the defect's charge goes from 0 to −1. (0/−1) is shallow: no deeper state of its hole was found, and a hydrogen-like model with a calculated band mass of 0.39 free-electron masses binds it by roughly 0.036 eV. No positive state was found to be stable in the gap.", "Counting from the valence-band top, the study from r²SCAN's energies, in the same gap, has (0/−1) shallow, about 0.036 eV from the valence-band top by a hydrogen-like model.", "At a charge of −1, it has 4 P at 2.38 Å, where Cd had 4 P at 2.50 Å.", "In HSE06 some of the charge is in a band at a charge of 0, so that state is left out.", "These further numbers aren't settled. A state at a charge of 0 isn't counted, since some of the charge is in a band. If it is counted, then by HSE06's own states, at 0 and −1, (0/−1) lies 0.19 eV above the valence-band top. The energy of so spread a hole depends on the cell. At its one k-point, the perfect crystal's highest filled level lies 0.15 eV below the valence-band top, and the hole gains up to 0.14 eV by exchange with itself."], "on_the_method": {"known_error": "Only two deep acceptors' levels were checked, which were 0.06 and 0.13 eV deeper than measured."}}, "run_times": {"this_property": ["Our DFT code, r²SCAN single point (8 atoms, 75 k-points): 9 s on 4 vCPUs (Intel Xeon Platinum 8259CL).", "Our DFT code, HSE06 single point with band energies (8 atoms, 5×5×5 k-mesh, bands at 4 k-points): 77 s on 16 vCPUs (Intel Xeon).", "Our DFT code, r²SCAN single point with band energies (8 atoms, 128 k-points, bands at 4 k-points): 9 s on 4 vCPUs (Intel Xeon).", "Our DFT code, r²SCAN DFPT Γ-point phonons, permittivity and Born charges with their ground state (8 atoms, 5×5×5 k-mesh, further k-points of its own for the field's response): 23 s on 16 vCPUs (AMD EPYC).", "pydefect, finite-size charge corrections, 8 runs: 2 s each on 4 vCPUs (AMD EPYC), summing to 16 s.", "Its runs, timed or not, include those on the perfect crystal, and the semilocal search for the defect's structures."]}}